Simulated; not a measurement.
{"formula": "Ba2Au3Sn4Bi", "space_group": "P-4m2", "property": "relaxed structure and formation energy", "method": {"name": "r²SCAN", "program": "dft", "known_error": "On alloys and other crystals with few anions or none in our tests, it missed measured formation enthalpies by 0.05 eV per atom and volumes by 1.5% on average. Its competing phases and elements may have used any of our builds. Put on one zero, their energies agreed within 0.13 meV per atom in nine of ten, but about one magnetic run in fifty ended in another state."}, "notes": ["A learned potential took the relaxation's first steps, and DFT finished it. No distortion of lower symmetry was looked for, except any that an order of spins or orbitals brings, so the crystal may be unstable against one.", "The values with spin–orbit coupling rest on a further run, with no atom moved. All the others leave it out.", "The hull is built from a list of measured and predicted phases of these elements, in the same method. Most of those were relaxed by a learned potential and then loosely by DFT, which in a few left the potential's cell as it was.", "In our tests the cohesive energies of 22 transition metals missed by 0.4 eV per atom on average, and a compound carries its elements' errors in proportion.", "Without spin–orbit coupling, which lowers free atoms of Tl, Pb, Bi and Po, the cohesive energy is too high.", "The states at the Fermi level are averaged over about 0.1 eV.", "A label such as Au1 counts that element's sites, in the structure's order.", "The formation energy is relative to bcc Ba, fcc Au, grey Sn and rhombohedral Bi.", "Our list of phases has no other structure of this formula, so none was compared.", "r²SCAN puts grey tin, the reference for Sn, about 0.1 eV per atom too far below white tin, the metal (against the real difference in Mehl et al., arXiv:2010.07168). So a metal's formation energy can be about 0.1 eV too high for each Sn atom, as our fit to measured intermetallics also finds, with a wide scatter. That changes its energy above the hull only where elemental Sn is a competing phase."], "values": {"formation_energy_eV_per_atom": -0.545, "energy_above_hull_meV_per_atom": 56, "cohesive_energy_eV_per_atom": 3.51, "band_gap_eV": 0.0, "states_at_fermi_level_per_eV_per_atom": 0.34, "unenhanced_sommerfeld_coefficient_mJ_per_K2_per_mol_of_atoms": 0.8, "density_g_per_cm3": 9.14, "volume_Å3_per_atom": 28.13, "magnetic_order": "none", "formation_energy_with_spin_orbit_eV_per_atom": -0.547, "band_gap_with_spin_orbit_eV": 0.0, "states_at_fermi_level_with_spin_orbit_per_eV_per_atom": 0.36, "dimensions_of_bonding": 3, "is_polar": false, "nearest_neighbours_Å": {"Au–Sn": 2.71, "Sn–Bi": 2.97, "Ba–Sn": 3.71}, "neighbours": {"Ba": "8 Sn (4 at 3.71 and 4 at 3.76 Å), 7 Au (4 at 3.81, 2 at 3.82 and 1 at 4.05 Å) and 2 Bi at 3.82 Å [1 more Sn at 4.49 Å]", "Au1": "4 Sn at 2.97 Å, 4 Bi at 3.54 Å and 4 Ba at 3.82 Å", "Au2": "5 Sn (1 at 2.71 and 4 at 2.82 Å) and 5 Ba (4 at 3.81 and 1 at 4.05 Å)", "Sn1 and Sn2": "4 Au at 2.82 Å, 4 Sn at 3.54 Å and 4 Ba at 3.71 Å", "Sn3": "3 Au (1 at 2.71 and 2 at 2.97 Å), 2 Bi at 2.97 Å and 4 Ba at 3.76 Å [1 more Ba at 4.49 Å]", "Bi": "4 Sn at 2.97 Å, 4 Au at 3.54 Å and 4 Ba at 3.82 Å"}, "lowest_mixture_of_other_formulas": [{"formula": "BaAu2Sn2", "space_group": "P4/nmm", "share_of_atoms": 0.75, "formation_energy_eV_per_atom": -0.641}, {"formula": "BaBi2", "space_group": "P2_1/m", "share_of_atoms": 0.15, "formation_energy_eV_per_atom": -0.8, "structure_is_by_analogy": true}, {"formula": "Sn", "share_of_atoms": 0.1}], "energy_above_that_mixture_meV_per_atom": 56}, "structure": {"cell": {"a": 5, "c": 11.253}, "sites": [["Ba", "2g", 0, 0.5, 0.2566], ["Au", "1a", 0, 0, 0], ["Au", "2g", 0, 0.5, 0.6163], ["Sn", "1c", 0.5, 0.5, 0.5], ["Sn", "1d", 0, 0, 0.5], ["Sn", "2g", 0, 0.5, 0.8572], ["Bi", "1b", 0.5, 0.5, 0]], "relaxed_in": "r²SCAN", "before_relaxation": {"source": "a calculated one from the Alexandria database", "space_group": "P-4m2", "cell": {"a": 5.022, "c": 11.467}, "sites": [["Ba", "2g", 0, 0.5, 0.2564], ["Au", "1a", 0, 0, 0], ["Au", "2g", 0, 0.5, 0.6175], ["Sn", "1c", 0.5, 0.5, 0.5], ["Sn", "1d", 0, 0, 0.5], ["Sn", "2g", 0, 0.5, 0.856], ["Bi", "1b", 0.5, 0.5, 0]]}}, "notes_on_the_results": {"notes": ["No lower state came from starting with parallel spins."]}, "run_times": {"relaxation_and_ground_state": ["The learned potential PET-MAD, first guess at the structure, which DFT may not use (10 atoms): 14 s on 4 vCPUs (Intel Xeon).", "r²SCAN single point, 5 runs (10 atoms): from 12 s (128 k-points, light settings) to 27 s (294 k-points) on 4 vCPUs (AMD EPYC), summing to 1.7 min.", "r²SCAN relaxation (10 atoms, 128 k-points, 5 steps): 32 s on 4 vCPUs (AMD EPYC).", "r²SCAN relaxation (10 atoms, 294 k-points, 4 steps): 10 s on 16 vCPUs (AMD EPYC).", "r²SCAN single point with band energies (10 atoms, 192 k-points, bands at 102 k-points): 17 s on 16 vCPUs (AMD EPYC).", "r²SCAN single point with density of states (10 atoms, 64 k-points, 512-point k-mesh for the density of states): 34 s on 4 vCPUs (AMD EPYC).", "r²SCAN+SOC single point with density of states (10 atoms, 64 k-points, 512-point k-mesh for the density of states): 32 s on 16 vCPUs (AMD EPYC).", "Together these used 28 vCPU-minutes."]}}